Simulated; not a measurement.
{"formula": "ZnAl2Se4", "space_group": "I-42m", "property": "relaxed structure and formation energy", "method": {"name": "r²SCAN", "program": "dft", "known_error": "On compounds other than oxides and halides in our tests, it missed measured formation enthalpies by 0.06 eV per atom and volumes by 1.6% on average. Its competing phases and elements may have used any of our builds. Put on one zero, their energies agreed within 0.13 meV per atom in nine of ten, but about one magnetic run in fifty ended in another state."}, "notes": ["A learned potential took the relaxation's first steps, and DFT finished it. No distortion of lower symmetry was looked for, except any that an order of spins or orbitals brings, so the crystal may be unstable against one.", "The hull is built from a list of measured and predicted phases of these elements, in the same method. Most of those were relaxed by a learned potential and then loosely by DFT, which in a few left the potential's cell as it was.", "The formation energy is relative to hcp Zn, fcc Al and trigonal Se.", "The gap in r²SCAN is typically 20 to 30% too narrow, by our tests."], "values": {"formation_energy_eV_per_atom": -0.982, "energy_above_hull_meV_per_atom": 9, "cohesive_energy_eV_per_atom": 3.66, "band_gap_eV": 2.69, "gap_is_direct": true, "least_direct_gap_eV": 2.69, "density_g_per_cm3": 4.3, "volume_Å3_per_atom": 24.02, "magnetic_order": "none", "dimensions_of_bonding": 3, "is_polar": false, "nearest_neighbours_Å": {"Al–Se": 2.41, "Zn–Se": 2.46}, "neighbours": {"Zn": "4 Se at 2.46 Å [ZnSe₄ tetrahedron]", "Al": "4 Se at 2.41 Å [AlSe₄ tetrahedron]", "Se": "2 Al at 2.41 Å and 1 Zn at 2.46 Å"}, "shortest_distances_of_other_pairs_Å": {"Al–Al": 3.86, "Zn–Al": 3.93}, "lowest_mixture_of_other_formulas": [{"formula": "Al2Se3", "space_group": "Cc", "share_of_atoms": 0.714, "formation_energy_eV_per_atom": -1.006, "structure_is_from": "the Materials Project"}, {"formula": "ZnSe", "space_group": "F-43m", "share_of_atoms": 0.286, "formation_energy_eV_per_atom": -0.851, "structure_is_from": "the Materials Project"}], "energy_above_that_mixture_meV_per_atom": -21}, "measured": ["Measured on ZnAl2Se4 (I-4): band gap 3.52 eV (13 K, optical energy gap).", "Measured on ZnAl2Se4 (I-4): band gap 3.52 eV (at 13 K, by optical spectroscopy, on a single crystal).", "Measured on ZnAl2Se4 (I-4): density 4.37 g/cm³ (direct experimental density, not x-ray).", "Measured on Al2ZnSe4 (I-4): volume 23.58 Å³/atom (diffraction)."], "structure": {"cell": {"a": 5.453, "c": 11.308}, "sites": [["Zn", "2a", 0, 0, 0], ["Al", "4d", 0, 0.5, 0.25], ["Se", "8i", 0.2369, 0.2369, 0.3775]], "relaxed_in": "r²SCAN", "before_relaxation": {"source": "a calculated one from the Alexandria database", "space_group": "I-42m", "cell": {"a": 5.493, "c": 11.443}, "sites": [["Zn", "2a", 0, 0, 0], ["Al", "4d", 0, 0.5, 0.25], ["Se", "8i", 0.2349, 0.2349, 0.3778]]}}, "notes_on_the_results": {"notes": ["Through its 4 Se, Zn shares corners with 8 Al. Through its 4 Se, Al shares corners with 4 Zn and 4 Al (Al–Se–Al 106°).", "The crystal lies 9 meV per atom above another structure of this formula, a measured one (COD 1537366) in space group I-4. That structure has a formation energy of −0.991 eV per atom and 24.2 Å³ per atom, and is listed with 7 atoms in its primitive cell. On its own mesh of k-points, that structure's gap is 2.9 eV in r²SCAN.", "No moments survive from a start with parallel spins.", "The band gap is direct, at Γ."]}, "run_times": {"relaxation_and_ground_state": ["The learned potential PET-MAD, first guess at the structure, which DFT may not use (7 atoms): 14 s on 4 vCPUs (AMD EPYC).", "r²SCAN single point, 2 runs (7 atoms): 13 s (75 k-points, spin-polarised) and 13 s (245 k-points) on 4 vCPUs (AMD EPYC).", "r²SCAN relaxation (7 atoms, 75 k-points, 3 steps): 11 s on 4 vCPUs (AMD EPYC).", "r²SCAN single point with band energies, 3 runs (7 atoms, 75 k-points): from 8 s (bands at 8 k-points) to 14 s (bands at 61 k-points) on 4 vCPUs (AMD EPYC), summing to 31 s.", "Together these used 5.5 vCPU-minutes."]}}